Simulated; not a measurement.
{"formula": "BaSrHfO4", "space_group": "I4mm", "property": "elastic stiffness", "method": {"name": "r²SCAN, from the stresses under strains of about 1% with the atoms relaxed, at 0 K", "program": "dft", "known_error": "In our tests of r²SCAN on semiconductors and insulators without moments, the bulk modulus was typically 6% from the measured one (167 crystals), and the shear modulus 4%, mostly too high (57)."}, "notes": ["The constants are the independent ones, in Voigt's notation, with x along a and y in the plane of a and b.", "The first three moduli are a polycrystal's, as Hill's means of Reuss's and Voigt's bounds, and they give the sound speeds and the Debye temperature. The hydrostatic bulk modulus is a single crystal's, in the limit of zero pressure. The minimum conductivity is Cahill's estimate of what vibrations alone would carry in the same solid fully disordered, at high temperature, and isn't the crystal's.", "An elastically stable crystal can still have unstable vibrations.", "The values leave out spin–orbit coupling.", "The remaining notes are on the crystal's structure and ground state.", "The gap in r²SCAN is typically 20 to 30% too narrow, by our tests."], "values": {"bulk_modulus_GPa": 125, "shear_modulus_GPa": 60.5, "young_modulus_GPa": 156, "poisson_ratio": 0.29, "elastically_stable": true, "elastic_constants_GPa": {"C11": 258, "C12": 53.1, "C13": 71.2, "C33": 218, "C44": 39.3, "C66": 65.7}, "density_g_per_cm3": 6.94, "hydrostatic_bulk_modulus_GPa": 125, "bulk_modulus_bounds_GPa": [125, 125], "shear_modulus_bounds_GPa": [56.3, 64.7], "universal_anisotropy_index": 0.75, "bulk_over_shear_modulus": 2.06, "young_moduli_along_x_y_z_GPa": [231, 231, 186], "linear_compressibilities_along_x_y_z_per_TPa": [2.55, 2.55, 2.92], "longitudinal_sound_speed_km_per_s": 5.44, "transverse_sound_speed_km_per_s": 2.95, "mean_sound_speed_km_per_s": 3.3, "debye_temperature_K": 389, "minimum_lattice_thermal_conductivity_W_per_m_K": 1.0}, "structure": {"cell": {"a": 4.129, "c": 13.122}, "sites": [["Ba", "2a", 0, 0, 0], ["Sr", "2a", 0, 0, 0.2946], ["Hf", "2a", 0, 0, 0.6508], ["O", "2a", 0, 0, 0.4883], ["O", "2a", 0, 0, 0.8088], ["O", "4b", 0, 0.5, 0.1545]], "relaxed_in": "r²SCAN", "starting_structure": "a calculated one from the Alexandria database"}, "ground_state": {"method": "r²SCAN", "program": "dft", "energy_above_hull_meV_per_atom": 43, "magnetic_order": "none"}, "run_times": {"this_property": ["r²SCAN relaxation in a fixed cell for the elastic constants, 5 runs (7 atoms, 147 k-points): from 14 s (4 steps) to 26 s (6 steps) on 4 vCPUs (AMD EPYC), summing to 1.7 min."]}}